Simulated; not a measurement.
{"formula": "Ca3Pt3Tl2Pb", "space_group": "Amm2", "property": "optical response and colour of a metal", "method": {"name": "r²SCAN", "program": "dft", "known_error": "In our tests on 21 metals, its reflectance near 633 nm missed the measured one by 4 percentage points in the median, but by 19 to 28 in copper, TiN and AuAl₂, and in an earlier test by 38 in VN."}, "notes": ["The spectrum is that of independent particles, without local fields or spin–orbit coupling. The free electrons' damping isn't calculated, but taken as 0.1 eV. The transitions between bands are smeared by 0.1 eV, and their lifetimes, which would smooth peaks and dips, are left out.", "A reflectance is a flat surface's at normal incidence, and the colour is that of its mirror reflection in daylight. They and ε are means over polarisations. The film is free-standing and has that mean ε, and the sunlight is AM1.5G. The sphere is far smaller than the wavelength, and a value for a range is a mean over photon energy.", "The lowest plasmon is taken as the first energy at which ε₁ rises through zero with an ε₂ under 2, or under 5 if that zero is sharp. The strongest peak of energy loss can lie far higher. Over 8 eV ε₁ often grazes zero, so the plasmon can be many eV wide, and another zero could have counted. Its energy hasn't been tested against measurement."], "structure": {"cell": {"a": 4.023, "b": 13.435, "c": 7.679}, "sites": [["Ca", "2a", 0, 0, 0], ["Ca", "4d", 0, 0.2032, 0.3986], ["Pt", "2a", 0, 0, 0.5993], ["Pt", "4e", 0.5, 0.165, 0.1028], ["Tl", "4e", 0.5, 0.1331, 0.7305], ["Pb", "2b", 0.5, 0, 0.339]], "relaxed_in": "r²SCAN", "starting_structure": "a calculated one from the Open Quantum Materials Database"}, "values": {"unscreened_plasma_energy_of_free_electrons_eV": 3.79, "least_unscreened_plasma_energy_over_polarisations_eV": 3.67, "polarisation_of_plasmon_and_onset": "none, as they are those of the mean ε", "lowest_plasmon_eV": 10.81, "interband_onset_eV": null, "reflectance_percent": {"450 nm": 49, "550 nm": 60, "633 nm": 61, "650 nm": 61}, "permittivity_at_633_nm": {"ε1": -6.9, "ε2": 21}, "interband_ε2": {"0.5 eV": 51, "0.75 eV": 48, "1 eV": 40, "1.25 eV": 25, "1.5 eV": 21, "2 eV": 20, "3 eV": 10, "5 eV": 6.3}, "plasmonic_quality_−ε1/ε2_at_633_nm": 0.33, "colour_CIELAB": {"L*": 81, "a*": -1, "b*": 10, "C*": 10}, "sunlight_absorbed_by_an_opaque_piece_percent": 40, "daylight_through_a_10_nm_film_percent": 28, "width_of_hyperbolic_range_eV": 0.0, "absorption_of_a_small_sphere_in_water_um2_per_um3": {"400 to 700 nm": 20, "700 to 1350 nm": 5.5}, "mean_interband_ε2_from_800_to_2500_nm": 36}, "ground_state": {"method": "r²SCAN", "program": "dft", "energy_above_hull_meV_per_atom": 2, "magnetic_order": "none"}, "notes_on_the_results": {"notes": ["The free electrons' plasma energy is 3.79 eV (3.8 along a, 3.7 along b and 3.9 along c). With the transitions between bands, the lowest plasmon lies at 10.81 eV, where the mean ε₁ rises through zero and ε₂, with the free electrons' part, is 1.3.", "The mean ε₂ of the transitions between bands is already over 1 at 0.3 eV, the lowest energy that is looked at, so no onset is given. A clear window, in which it stays under 1 just above the plasmon, is looked for only where the plasmon lies under 5 eV.", "At 633 nm, by axis, ε is 0.10 + 19i along a, −7.7 + 23i along b and −13 + 21i along c. Depending on the polarisation, it reflects 53% along a, 63% along b and 68% along c, a contrast of 16 points by the unrounded values.", "The absorption of a small sphere of it in water has no strong, clear peak between 0.5 and 5 eV, but rises to 79 μm² per μm³ by 5 eV. The sphere's plasmon needs ε₁ near −3.5 and a small ε₂.", "From 1.35 eV to 2.13 eV, ε₁ is negative for one polarisation and positive for another, and that is the widest of several such stretches. But to count as hyperbolic it has to be larger in size than ε₂ in both, and no such range is 0.05 eV wide. Within that stretch it comes nearest at 1.51 eV, where ε is 6.1 + 19i along a, −6.7 + 20i along b and −5.5 + 27i along c."]}, "run_times": {"this_property": ["r²SCAN single point with independent-particle optics (9 atoms, 288 k-points, 72-point k-mesh for the optics, 153 bands, k·p interpolation between the k-points): 2.8 min on 4 vCPUs (Intel Xeon)."]}}